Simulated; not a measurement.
{"material": "amorphous Zn₀.₈Al₀.₂O₁.₁ on GaSb", "family": "amorphous insulators on silicon, germanium and other cubic channels", "design": {"channel": "GaSb", "host": "Zn", "guest": "Al", "share": 0.2, "nitrogen": 0}, "what": "one periodic stack of amorphous Zn₀.₈Al₀.₂O₁.₁ and GaSb(001), with two interfaces", "formula": "Al20Ga48Zn80O122Sb40", "method": "A stack is periodic, with two abrupt interfaces on GaSb(001), and has no native oxide, interlayer, hydrogen or fixed charge. Both of the channel's faces end in Ga. The insulator has just enough extra anions to take the electrons of the faces' cut bonds. The insulator was melted and quenched between the faces by the learned potential PET-MAD, with every mass set to 25 u, under restraints that keep the channel whole, its back bonds free of anions, the anions apart and the film unpolarised. Then r²SCAN relaxed it for up to about eight steps at one k-point, with the channel's inner planes held, and lined up the two sides by the potentials at their atoms. The insulator's edges are medians over 6 cells of the glass alone, which PET-MAD quenched and r²SCAN relaxed. They are from PBE0 with 1/ε∞ of exact exchange, in one snapshot of PET-MAD's zero-point and 300 K vibrations. The channel's edges are HSE06's at r²SCAN's lattice, with the valence edge raised as spin–orbit coupling raises r²SCAN's. The code is our DFT code, but for the channel's lattice and spin–orbit shift and the glass's ε∞, which are VASP's.", "check_against_measurements": {"summary": "This method failed its check, against internal photoemission from one group on 12 channels and photoemission from seven groups on silicon. Between channels, a change in the insulator's conduction edge over the channel's valence edge was 0.68 eV off (root mean square), where 0.5 was allowed and predicting no change gives 0.70. A change of insulator was 0.69 eV off for electrons, against 0.64, and 0.87 for holes, against 0.92. Without silica, both were about twice as far off as predicting no change. Against internal photoemission, the conduction edges of insulators other than silica lay 0.5 eV too low on silicon, on average, and 0.5 eV too high on germanium. Barriers for holes were 0.7 eV too high on average, and Al₂O₃'s and HfO₂'s on silicon 0.9 to 2.3 eV too high. Nine of the alloy channels weren't compared, SiGe among them. The channel's gap, which the barrier for electrons subtracts, is unchecked, as are the density, the permittivity and the bonds.", "properties": {}}, "caveats": ["The potential feels no long-range field, and it sets where the ions near the interface end up, and so the interface's dipole. Melting eight pairs again in r²SCAN moved their mean barriers by up to 0.7 eV, and the standard errors leave that out.", "A stack has a gap if r²SCAN gives it over 0.3 eV at its one k-point. The others are averaged in, and the mean is unsound if they are the majority.", "By our own rule, a cell is partly crystallised if its cations' strongest Bragg peak is over half a perfect crystal's. Glassy ones have 0.15 to 0.4 of it, and some lie between.", "The hybrid's gaps of these glasses can miss those of real films by about 2 eV either way. Silica's is 9.9 eV against a measured 8.9 (Afanas'ev and Stesmans, 2000)."], "this_stack": {"electron_barrier_ev": -0.207, "hole_barrier_ev": 3.613, "r2scan_gap_at_one_k_point_ev": 0.294}, "mean_of_all_stacks": {"electron_barrier_ev": 0.014, "hole_barrier_ev": 3.392, "percent_with_a_gap": 80.0}, "partly_crystallised": false, "strongest_bragg_peak_of_the_cations": 0.126, "mean_atom_of_the_channel_faces": {"bonds_to_insulator_anions": 2.0, "bonds_to_insulator_cations": 0.188, "bonds_along_the_face": 0.0, "share_with_under_four_bonds": 0.0}, "largest_force_left_ev_angstrom": 0.333, "quench_ps": 15.3, "structure_from_learned_potential": {"lattice_angstrom": [[12.272, 0.0, 0.0], [0.0, 12.272, 0.0], [0.0, 0.0, 36.958]], "sites_fractional": [["Ga", 0.021, 0.0257, 0.4064], ["Ga", 0.2345, 0.2305, 0.407], ["Ga", 0.0372, 0.5284, 0.4165], ["Ga", 0.2118, 0.7474, 0.4193], ["Ga", 0.5447, 0.0234, 0.43], ["Ga", 0.7344, 0.236, 0.4192], ["Ga", 0.5099, 0.5381, 0.4161], ["Ga", 0.7046, 0.7267, 0.4222], ["Sb", 0.1264, 0.3817, 0.3718], ["Sb", 0.392, 0.1172, 0.3776], ["Sb", 0.1247, 0.8762, 0.3699], ["Sb", 0.3703, 0.6449, 0.3752], ["Sb", 0.6214, 0.3804, 0.3783], ["Sb", 0.8687, 0.1336, 0.3727], ["Sb", 0.6232, 0.8803, 0.3785], ["Sb", 0.8737, 0.631, 0.3801], ["Ga", 0.9999, 0.2537, 0.3319], ["Ga", 0.2596, 0.0028, 0.3329], ["Ga", 0.9941, 0.7465, 0.3329], ["Ga", 0.257, 0.5079, 0.3331], ["Ga", 0.5021, 0.2522, 0.3343], ["Ga", 0.7489, 0.999, 0.3334], ["Ga", 0.5008, 0.757, 0.3334], ["Ga", 0.7538, 0.5004, 0.3357], ["Sb", 0.125, 0.125, 0.2905], ["Sb", 0.375, 0.375, 0.2905], ["Sb", 0.125, 0.625, 0.2905], ["Sb", 0.375, 0.875, 0.2905], ["Sb", 0.625, 0.125, 0.2905], ["Sb", 0.875, 0.375, 0.2905], ["Sb", 0.625, 0.625, 0.2905], ["Sb", 0.875, 0.875, 0.2905], ["Ga", 0.0, 0.0, 0.249], ["Ga", 0.25, 0.25, 0.249], ["Ga", 0.0, 0.5, 0.249], ["Ga", 0.25, 0.75, 0.249], ["Ga", 0.5, 0.0, 0.249], ["Ga", 0.75, 0.25, 0.249], ["Ga", 0.5, 0.5, 0.249], ["Ga", 0.75, 0.75, 0.249], ["Sb", 0.125, 0.375, 0.2075], ["Sb", 0.375, 0.125, 0.2075], ["Sb", 0.125, 0.875, 0.2075], ["Sb", 0.375, 0.625, 0.2075], ["Sb", 0.625, 0.375, 0.2075], ["Sb", 0.875, 0.125, 0.2075], ["Sb", 0.625, 0.875, 0.2075], ["Sb", 0.875, 0.625, 0.2075], ["Ga", 0.0, 0.25, 0.166], ["Ga", 0.25, 0.0, 0.166], ["Ga", 0.0, 0.75, 0.166], ["Ga", 0.25, 0.5, 0.166], ["Ga", 0.5, 0.25, 0.166], ["Ga", 0.75, 0.0, 0.166], ["Ga", 0.5, 0.75, 0.166], ["Ga", 0.75, 0.5, 0.166], ["Sb", 0.125, 0.125, 0.1245], ["Sb", 0.375, 0.375, 0.1245], ["Sb", 0.125, 0.625, 0.1245], ["Sb", 0.375, 0.875, 0.1245], ["Sb", 0.625, 0.125, 0.1245], ["Sb", 0.875, 0.375, 0.1245], ["Sb", 0.625, 0.625, 0.1245], ["Sb", 0.875, 0.875, 0.1245], ["Ga", 0.9912, 0.0102, 0.0866], ["Ga", 0.2521, 0.2518, 0.0809], ["Ga", 0.9999, 0.496, 0.079], ["Ga", 0.2436, 0.7541, 0.0871], ["Ga", 0.5033, 0.0062, 0.0803], ["Ga", 0.7494, 0.25, 0.0813], ["Ga", 0.4981, 0.5064, 0.0821], ["Ga", 0.7463, 0.7461, 0.0806], ["Sb", 0.1274, 0.3664, 0.0345], ["Sb", 0.3921, 0.1479, 0.0381], ["Sb", 0.1264, 0.8909, 0.0513], ["Sb", 0.3549, 0.6297, 0.0453], ["Sb", 0.6353, 0.3895, 0.0407], ["Sb", 0.8761, 0.1174, 0.0393], ["Sb", 0.6222, 0.8732, 0.0373], ["Sb", 0.8681, 0.6186, 0.0368], ["Ga", 0.0444, 0.1885, 0.998], ["Ga", 0.2573, 0.0062, 0.0101], ["Ga", 0.9947, 0.7739, 0.0122], ["Ga", 0.2642, 0.4945, 0.9952], ["Ga", 0.4881, 0.3179, 0.9956], ["Ga", 0.787, 0.9565, 0.9971], ["Ga", 0.4393, 0.7903, 0.0067], ["Ga", 0.753, 0.4915, 0.9867], ["O", 0.9005, 0.8605, 0.9829], ["Zn", 0.8813, 0.5596, 0.558], ["Zn", 0.7291, 0.1623, 0.4913], ["O", 0.9863, 0.4645, 0.5356], ["O", 0.4746, 0.3551, 0.7595], ["Zn", 0.8661, 0.9013, 0.6619], ["Zn", 0.7113, 0.7521, 0.5116], ["O", 0.5062, 0.6731, 0.667], ["O", 0.0428, 0.1507, 0.6458], ["Zn", 0.7714, 0.7189, 0.6322], ["Al", 0.3843, 0.6644, 0.6406], ["Zn", 0.313, 0.9027, 0.6657], ["Zn", 0.2672, 0.522, 0.901], ["O", 0.6831, 0.598, 0.7169], ["Zn", 0.1889, 0.4673, 0.6251], ["Zn", 0.2954, 0.1002, 0.8769], ["O", 0.2817, 0.7691, 0.743], ["Zn", 0.492, 0.7286, 0.7929], ["Zn", 0.5113, 0.1851, 0.9226], ["Zn", 0.9411, 0.3304, 0.4762], ["Zn", 0.1184, 0.0822, 0.9328], ["O", 0.8942, 0.4207, 0.6647], ["Al", 0.3956, 0.9528, 0.9396], ["O", 0.5041, 0.0398, 0.9393], ["Zn", 0.5945, 0.3616, 0.8365], ["O", 0.2699, 0.5026, 0.7911], ["O", 0.8108, 0.0299, 0.6341], ["Zn", 0.5797, 0.8278, 0.6657], ["O", 0.8897, 0.5161, 0.8698], ["Zn", 0.9018, 0.939, 0.8692], ["Zn", 0.0136, 0.6972, 0.7534], ["O", 0.9825, 0.6804, 0.5708], ["O", 0.3953, 0.7253, 0.5978], ["O", 0.7017, 0.3556, 0.7356], ["O", 0.8207, 0.2342, 0.8179], ["O", 0.079, 0.663, 0.5035], ["Zn", 0.407, 0.9812, 0.7911], ["O", 0.9508, 0.9684, 0.7003], ["Zn", 0.8296, 0.0923, 0.719], ["Al", 0.0395, 0.2446, 0.743], ["O", 0.1512, 0.1547, 0.8843], ["O", 0.5273, 0.4955, 0.5348], ["O", 0.9699, 0.2959, 0.8775], ["O", 0.3241, 0.1756, 0.6234], ["O", 0.0542, 0.2581, 0.5058], ["O", 0.6789, 0.22, 0.54], ["Al", 0.9957, 0.7521, 0.5295], ["Zn", 0.71, 0.7612, 0.8763], ["Zn", 0.4908, 0.8722, 0.8627], ["Al", 0.8393, 0.9624, 0.5378], ["O", 0.8774, 0.8309, 0.5205], ["O", 0.3209, 0.66, 0.4997], ["O", 0.8647, 0.0166, 0.7637], ["O", 0.4693, 0.9215, 0.6894], ["O", 0.4481, 0.041, 0.5481], ["Al", 0.4369, 0.2366, 0.7817], ["O", 0.4431, 0.6993, 0.9674], ["O", 0.0561, 0.6506, 0.7046], ["O", 0.3156, 0.2601, 0.8066], ["Al", 0.2005, 0.8869, 0.7445], ["O", 0.6099, 0.6244, 0.4383], ["Zn", 0.4126, 0.3348, 0.464], ["O", 0.4129, 0.4799, 0.4497], ["Zn", 0.0819, 0.0511, 0.6876], ["Zn", 0.4594, 0.6222, 0.5166], ["O", 0.1949, 0.464, 0.4996], ["O", 0.7405, 0.8046, 0.4632], ["O", 0.5591, 0.2954, 0.9523], ["Zn", 0.3612, 0.2307, 0.6684], ["O", 0.5847, 0.0722, 0.6139], ["O", 0.2477, 0.5472, 0.7081], ["O", 0.1512, 0.8115, 0.5998], ["O", 0.1192, 0.1345, 0.4208], ["Zn", 0.9603, 0.3297, 0.8247], ["O", 0.4954, 0.8676, 0.7716], ["O", 0.5427, 0.2161, 0.8147], ["O", 0.7541, 0.0162, 0.9525], ["O", 0.6504, 0.1268, 0.4424], ["Zn", 0.1253, 0.9424, 0.8144], ["O", 0.1146, 0.3688, 0.7443], ["Zn", 0.4986, 0.5941, 0.8627], ["O", 0.1996, 0.6037, 0.8598], ["Zn", 0.7933, 0.3285, 0.6953], ["Zn", 0.1095, 0.9313, 0.4785], ["Al", 0.2948, 0.8274, 0.5877], ["O", 0.6401, 0.5277, 0.9551], ["Zn", 0.6615, 0.5249, 0.5537], ["O", 0.8162, 0.4008, 0.9516], ["Zn", 0.1406, 0.1675, 0.4703], ["O", 0.0557, 0.9357, 0.9146], ["O", 0.6513, 0.6289, 0.8624], ["O", 0.7083, 0.9626, 0.556], ["Zn", 0.9335, 0.6491, 0.8863], ["Zn", 0.5622, 0.3196, 0.6369], ["O", 0.3079, 0.8449, 0.5398], ["Zn", 0.0482, 0.3455, 0.5616], ["O", 0.2483, 0.9791, 0.779], ["O", 0.9954, 0.01, 0.8336], ["Zn", 0.2783, 0.5488, 0.4651], ["Zn", 0.9973, 0.2915, 0.6651], ["Al", 0.3769, 0.7233, 0.9266], ["O", 0.6398, 0.8947, 0.8761], ["Zn", 0.9927, 0.5349, 0.6754], ["O", 0.8062, 0.2745, 0.4619], ["Zn", 0.7762, 0.4386, 0.629], ["O", 0.4352, 0.0131, 0.8416], ["O", 0.5109, 0.5957, 0.7711], ["O", 0.1038, 0.6123, 0.6373], ["Zn", 0.9269, 0.1048, 0.609], ["Zn", 0.2741, 0.7333, 0.848], ["O", 0.2167, 0.8217, 0.4629], ["O", 0.1971, 0.8673, 0.8543], ["Al", 0.5147, 0.1297, 0.8515], ["O", 0.1062, 0.6387, 0.7884], ["Zn", 0.5305, 0.0693, 0.7093], ["Zn", 0.7665, 0.7253, 0.7192], ["Al", 0.18, 0.6488, 0.6792], ["O", 0.398, 0.4341, 0.9808], ["O", 0.4213, 0.1156, 0.7536], ["Al", 0.6117, 0.5752, 0.6759], ["Zn", 0.0032, 0.1336, 0.8704], ["Zn", 0.6442, 0.997, 0.9148], ["O", 0.1616, 0.0559, 0.5042], ["O", 0.1603, 0.0927, 0.984], ["O", 0.4785, 0.9936, 0.4743], ["O", 0.6364, 0.8062, 0.6152], ["O", 0.7081, 0.5771, 0.6405], ["Zn", 0.6637, 0.3898, 0.9279], ["O", 0.2829, 0.7399, 0.6651], ["O", 0.6966, 0.4467, 0.8044], ["O", 0.2579, 0.3741, 0.8907], ["O", 0.9937, 0.1801, 0.9506], ["Zn", 0.7573, 0.2048, 0.8665], ["Zn", 0.9483, 0.8316, 0.9342], ["O", 0.5108, 0.2132, 0.681], ["O", 0.3169, 0.2339, 0.5361], ["O", 0.6245, 0.1304, 0.8816], ["O", 0.095, 0.4141, 0.8267], ["O", 0.7789, 0.4372, 0.5767], ["Al", 0.1389, 0.6748, 0.9487], ["O", 0.9406, 0.2336, 0.5759], ["Zn", 0.4504, 0.8941, 0.5168], ["O", 0.9871, 0.9485, 0.4475], ["O", 0.3369, 0.9354, 0.6158], ["O", 0.4641, 0.4482, 0.8417], ["O", 0.3121, 0.3389, 0.6992], ["Zn", 0.6853, 0.1321, 0.6521], ["Zn", 0.8671, 0.108, 0.9381], ["Al", 0.1555, 0.5428, 0.8197], ["Al", 0.0656, 0.5213, 0.5002], ["Al", 0.04, 0.7226, 0.6119], ["Zn", 0.5377, 0.3341, 0.5405], ["O", 0.234, 0.76, 0.9231], ["O", 0.2715, 0.264, 0.4556], ["O", 0.4164, 0.2, 0.8791], ["O", 0.1165, 0.7224, 0.9912], ["Zn", 0.6101, 0.0908, 0.5607], ["O", 0.215, 0.959, 0.7028], ["O", 0.329, 0.532, 0.638], ["Zn", 0.2653, 0.1046, 0.7425], ["O", 0.0171, 0.6892, 0.9257], ["O", 0.7535, 0.6436, 0.5455], ["Zn", 0.6974, 0.9491, 0.6077], ["Zn", 0.4234, 0.8265, 0.7282], ["Zn", 0.7456, 0.3086, 0.7814], ["O", 0.2724, 0.9927, 0.9172], ["Zn", 0.7461, 0.5111, 0.8504], ["Zn", 0.3577, 0.3334, 0.8544], ["Al", 0.1844, 0.8838, 0.9015], ["Zn", 0.799, 0.2859, 0.5639], ["Zn", 0.1944, 0.3455, 0.7906], ["Zn", 0.6456, 0.5182, 0.7603], ["O", 0.1612, 0.6077, 0.4311], ["Zn", 0.3879, 0.4693, 0.6819], ["Zn", 0.8858, 0.3992, 0.906], ["O", 0.3557, 0.9084, 0.9841], ["Zn", 0.3406, 0.2949, 0.584], ["O", 0.9224, 0.2349, 0.7136], ["O", 0.9491, 0.0064, 0.5655], ["Zn", 0.4282, 0.0586, 0.6063], ["O", 0.1097, 0.407, 0.6692], ["O", 0.9938, 0.4722, 0.4611], ["O", 0.8802, 0.7776, 0.7473], ["Zn", 0.1667, 0.1821, 0.6141], ["O", 0.155, 0.0808, 0.575], ["O", 0.7169, 0.2932, 0.6477], ["O", 0.1023, 0.8479, 0.5261], ["O", 0.4928, 0.3211, 0.5913], ["Zn", 0.5553, 0.326, 0.716], ["O", 0.8293, 0.043, 0.4987], ["Zn", 0.2778, 0.0791, 0.5408], ["O", 0.0209, 0.223, 0.789], ["O", 0.863, 0.7977, 0.8861], ["O", 0.4313, 0.844, 0.9111], ["O", 0.8577, 0.0881, 0.8856], ["Zn", 0.5415, 0.7628, 0.5781], ["O", 0.4294, 0.7354, 0.841], ["O", 0.5423, 0.4464, 0.6771], ["O", 0.6852, 0.0894, 0.7025], ["O", 0.5129, 0.267, 0.4937], ["O", 0.1777, 0.3424, 0.5931], ["Al", 0.1926, 0.4101, 0.7078], ["Al", 0.9373, 0.9092, 0.7447], ["Zn", 0.9147, 0.1088, 0.8004], ["Zn", 0.0955, 0.9352, 0.5711], ["Zn", 0.0355, 0.1261, 0.5383], ["Al", 0.2207, 0.7617, 0.5076], ["O", 0.9229, 0.7746, 0.6346], ["Zn", 0.2414, 0.6219, 0.7568], ["O", 0.2129, 0.5522, 0.9515], ["Zn", 0.8493, 0.9143, 0.4671], ["O", 0.1346, 0.156, 0.7233], ["O", 0.7022, 0.3585, 0.8778], ["Zn", 0.4632, 0.1266, 0.5019], ["O", 0.0682, 0.8737, 0.7621], ["O", 0.735, 0.8145, 0.6784], ["Zn", 0.1229, 0.3227, 0.8802], ["O", 0.4099, 0.5959, 0.9072], ["Zn", 0.4257, 0.4784, 0.7897], ["Zn", 0.4882, 0.5478, 0.9571], ["O", 0.5451, 0.7638, 0.5267], ["Zn", 0.2243, 0.3205, 0.5086]]}, "structure_after_r2scan": {"lattice_angstrom": [[12.272, 0.0, 0.0], [0.0, 12.272, 0.0], [0.0, 0.0, 36.958]], "sites_fractional": [["Ga", 0.0213, 0.0215, 0.4051], ["Ga", 0.2278, 0.2317, 0.4051], ["Ga", 0.0382, 0.5203, 0.4161], ["Ga", 0.2212, 0.7355, 0.4164], ["Ga", 0.5372, 0.0274, 0.4278], ["Ga", 0.7357, 0.2303, 0.4174], ["Ga", 0.5051, 0.5318, 0.4176], ["Ga", 0.6942, 0.718, 0.4264], ["Sb", 0.1256, 0.3821, 0.3692], ["Sb", 0.389, 0.1193, 0.3772], ["Sb", 0.1268, 0.8709, 0.3698], ["Sb", 0.3741, 0.6387, 0.3741], ["Sb", 0.6214, 0.379, 0.3797], ["Sb", 0.8688, 0.1291, 0.3716], ["Sb", 0.6212, 0.875, 0.3805], ["Sb", 0.8702, 0.6273, 0.3832], ["Ga", 0.9983, 0.2514, 0.3309], ["Ga", 0.2586, 0.0008, 0.3327], ["Ga", 0.9902, 0.7441, 0.3336], ["Ga", 0.2575, 0.5065, 0.3314], ["Ga", 0.502, 0.253, 0.3341], ["Ga", 0.746, 0.9941, 0.3334], ["Ga", 0.5024, 0.7578, 0.3329], ["Ga", 0.7541, 0.5008, 0.3361], ["Sb", 0.125, 0.125, 0.2905], ["Sb", 0.375, 0.375, 0.2905], ["Sb", 0.125, 0.625, 0.2905], ["Sb", 0.375, 0.875, 0.2905], ["Sb", 0.625, 0.125, 0.2905], ["Sb", 0.875, 0.375, 0.2905], ["Sb", 0.625, 0.625, 0.2905], ["Sb", 0.875, 0.875, 0.2905], ["Ga", 0.0, 0.0, 0.249], ["Ga", 0.25, 0.25, 0.249], ["Ga", 0.0, 0.5, 0.249], ["Ga", 0.25, 0.75, 0.249], ["Ga", 0.5, 0.0, 0.249], ["Ga", 0.75, 0.25, 0.249], ["Ga", 0.5, 0.5, 0.249], ["Ga", 0.75, 0.75, 0.249], ["Sb", 0.125, 0.375, 0.2075], ["Sb", 0.375, 0.125, 0.2075], ["Sb", 0.125, 0.875, 0.2075], ["Sb", 0.375, 0.625, 0.2075], ["Sb", 0.625, 0.375, 0.2075], ["Sb", 0.875, 0.125, 0.2075], ["Sb", 0.625, 0.875, 0.2075], ["Sb", 0.875, 0.625, 0.2075], ["Ga", 0.0, 0.25, 0.166], ["Ga", 0.25, 0.0, 0.166], ["Ga", 0.0, 0.75, 0.166], ["Ga", 0.25, 0.5, 0.166], ["Ga", 0.5, 0.25, 0.166], ["Ga", 0.75, 0.0, 0.166], ["Ga", 0.5, 0.75, 0.166], ["Ga", 0.75, 0.5, 0.166], ["Sb", 0.125, 0.125, 0.1245], ["Sb", 0.375, 0.375, 0.1245], ["Sb", 0.125, 0.625, 0.1245], ["Sb", 0.375, 0.875, 0.1245], ["Sb", 0.625, 0.125, 0.1245], ["Sb", 0.875, 0.375, 0.1245], ["Sb", 0.625, 0.625, 0.1245], ["Sb", 0.875, 0.875, 0.1245], ["Ga", 0.9938, 0.0075, 0.086], ["Ga", 0.2525, 0.2503, 0.0805], ["Ga", 0.9997, 0.4935, 0.0785], ["Ga", 0.2453, 0.7513, 0.0868], ["Ga", 0.5059, 0.004, 0.0799], ["Ga", 0.7512, 0.2473, 0.0807], ["Ga", 0.5006, 0.5037, 0.0816], ["Ga", 0.7464, 0.7435, 0.0802], ["Sb", 0.1246, 0.3591, 0.033], ["Sb", 0.3912, 0.1424, 0.0373], ["Sb", 0.1262, 0.8855, 0.0503], ["Sb", 0.3528, 0.6223, 0.0442], ["Sb", 0.6362, 0.3846, 0.0388], ["Sb", 0.8739, 0.109, 0.0378], ["Sb", 0.6196, 0.8664, 0.0361], ["Sb", 0.8669, 0.6138, 0.0356], ["Ga", 0.0414, 0.1785, 0.9968], ["Ga", 0.2574, 0.9988, 0.009], ["Ga", 0.9959, 0.7676, 0.0114], ["Ga", 0.2641, 0.4834, 0.9944], ["Ga", 0.4885, 0.3069, 0.9941], ["Ga", 0.7853, 0.946, 0.9959], ["Ga", 0.4373, 0.7805, 0.0052], ["Ga", 0.7535, 0.4842, 0.9839], ["O", 0.8987, 0.8502, 0.9808], ["Zn", 0.8878, 0.5407, 0.5556], ["Zn", 0.7307, 0.1479, 0.4878], ["O", 0.9722, 0.429, 0.5312], ["O", 0.4783, 0.3325, 0.7553], ["Zn", 0.8708, 0.873, 0.6564], ["Zn", 0.7275, 0.7502, 0.5173], ["O", 0.5073, 0.653, 0.6631], ["O", 0.0523, 0.129, 0.6424], ["Zn", 0.7707, 0.6964, 0.6166], ["Al", 0.3856, 0.6466, 0.6366], ["Zn", 0.32, 0.8835, 0.6643], ["Zn", 0.2681, 0.504, 0.8995], ["O", 0.6881, 0.573, 0.7112], ["Zn", 0.1949, 0.4452, 0.6195], ["Zn", 0.2896, 0.105, 0.8838], ["O", 0.286, 0.7454, 0.7394], ["Zn", 0.4965, 0.7035, 0.7909], ["Zn", 0.5191, 0.171, 0.92], ["Zn", 0.9509, 0.2955, 0.4732], ["Zn", 0.1076, 0.063, 0.933], ["O", 0.8975, 0.4011, 0.6613], ["Al", 0.392, 0.9379, 0.9374], ["O", 0.4994, 0.0258, 0.9353], ["Zn", 0.5988, 0.3421, 0.8346], ["O", 0.2748, 0.4824, 0.7878], ["O", 0.8167, 0.0087, 0.6309], ["Zn", 0.5856, 0.8057, 0.6611], ["O", 0.8913, 0.5022, 0.8641], ["Zn", 0.9202, 0.9215, 0.8694], ["Zn", 0.0174, 0.6764, 0.7497], ["O", 0.0012, 0.6521, 0.565], ["O", 0.3942, 0.711, 0.5943], ["O", 0.7044, 0.3324, 0.7321], ["O", 0.819, 0.2096, 0.8147], ["O", 0.0085, 0.627, 0.4916], ["Zn", 0.4167, 0.9563, 0.7866], ["O", 0.9544, 0.943, 0.6953], ["Zn", 0.836, 0.0676, 0.7146], ["Al", 0.0415, 0.2234, 0.7389], ["O", 0.1439, 0.1455, 0.8859], ["O", 0.549, 0.497, 0.53], ["O", 0.9666, 0.2839, 0.8734], ["O", 0.332, 0.1585, 0.618], ["O", 0.0655, 0.2331, 0.5048], ["O", 0.6866, 0.2128, 0.5363], ["Al", 0.9976, 0.7257, 0.5235], ["Zn", 0.716, 0.7417, 0.874], ["Zn", 0.4931, 0.8514, 0.8607], ["Al", 0.8462, 0.9528, 0.5349], ["O", 0.8869, 0.82, 0.5207], ["O", 0.3378, 0.6584, 0.5001], ["O", 0.8724, 0.9938, 0.7594], ["O", 0.4769, 0.8978, 0.6866], ["O", 0.4659, 0.0336, 0.5468], ["Al", 0.441, 0.215, 0.7783], ["O", 0.4401, 0.6881, 0.9658], ["O", 0.0594, 0.6305, 0.7002], ["O", 0.3193, 0.2422, 0.8026], ["Al", 0.2055, 0.8634, 0.7419], ["O", 0.5884, 0.6255, 0.446], ["Zn", 0.4109, 0.334, 0.4625], ["O", 0.4106, 0.4846, 0.4541], ["Zn", 0.0853, 0.0302, 0.6848], ["Zn", 0.4918, 0.6114, 0.498], ["O", 0.1867, 0.4586, 0.5029], ["O", 0.7408, 0.7932, 0.4662], ["O", 0.5552, 0.286, 0.9494], ["Zn", 0.3653, 0.2098, 0.6637], ["O", 0.5934, 0.0598, 0.6113], ["O", 0.25, 0.5253, 0.7038], ["O", 0.1561, 0.7946, 0.5962], ["O", 0.1161, 0.1333, 0.4203], ["Zn", 0.9614, 0.3096, 0.8206], ["O", 0.5007, 0.8392, 0.767], ["O", 0.5455, 0.1985, 0.812], ["O", 0.747, 0.0062, 0.9517], ["O", 0.6505, 0.1217, 0.4398], ["Zn", 0.1334, 0.9301, 0.8123], ["O", 0.1182, 0.3468, 0.7396], ["Zn", 0.4999, 0.5761, 0.8613], ["O", 0.2018, 0.5832, 0.8565], ["Zn", 0.7984, 0.3096, 0.6923], ["Zn", 0.1093, 0.9024, 0.4727], ["Al", 0.2988, 0.8181, 0.5864], ["O", 0.6393, 0.5184, 0.9523], ["Zn", 0.6651, 0.528, 0.5591], ["O", 0.816, 0.3934, 0.9482], ["Zn", 0.164, 0.1406, 0.4691], ["O", 0.0515, 0.9169, 0.911], ["O", 0.6523, 0.6126, 0.8577], ["O", 0.7151, 0.9528, 0.553], ["Zn", 0.939, 0.6325, 0.882], ["Zn", 0.5657, 0.2975, 0.6316], ["O", 0.3198, 0.8592, 0.5398], ["Zn", 0.0519, 0.3231, 0.5582], ["O", 0.2537, 0.9545, 0.7765], ["O", 0.0032, 0.9969, 0.8312], ["Zn", 0.2687, 0.5488, 0.469], ["Zn", 0.0015, 0.2707, 0.6598], ["Al", 0.3745, 0.7078, 0.9247], ["O", 0.6397, 0.8707, 0.8768], ["Zn", 0.9982, 0.5146, 0.6706], ["O", 0.8095, 0.261, 0.4601], ["Zn", 0.7785, 0.4189, 0.6262], ["O", 0.4547, 0.9875, 0.8355], ["O", 0.5147, 0.5733, 0.7664], ["O", 0.108, 0.5917, 0.6331], ["Zn", 0.9322, 0.0865, 0.6064], ["Zn", 0.2754, 0.7146, 0.8459], ["O", 0.2364, 0.8156, 0.4593], ["O", 0.1971, 0.8478, 0.852], ["Al", 0.5173, 0.1083, 0.8483], ["O", 0.1077, 0.6139, 0.7843], ["Zn", 0.5354, 0.0466, 0.7052], ["Zn", 0.7721, 0.7013, 0.7125], ["Al", 0.1834, 0.6278, 0.6751], ["O", 0.3978, 0.4235, 0.9799], ["O", 0.4252, 0.0936, 0.7502], ["Al", 0.6136, 0.5545, 0.6705], ["Zn", 0.0008, 0.1221, 0.8685], ["Zn", 0.6424, 0.9775, 0.9135], ["O", 0.1662, 0.0232, 0.5008], ["O", 0.1572, 0.0824, 0.9827], ["O", 0.4762, 0.0004, 0.4732], ["O", 0.6324, 0.7915, 0.6098], ["O", 0.7036, 0.5578, 0.6334], ["Zn", 0.6632, 0.3785, 0.926], ["O", 0.2851, 0.7208, 0.6616], ["O", 0.6991, 0.425, 0.8004], ["O", 0.2589, 0.3566, 0.8868], ["O", 0.9877, 0.165, 0.9495], ["Zn", 0.7589, 0.1843, 0.8639], ["Zn", 0.9456, 0.8079, 0.9334], ["O", 0.5136, 0.1905, 0.677], ["O", 0.3143, 0.2031, 0.5296], ["O", 0.6254, 0.1135, 0.8794], ["O", 0.0994, 0.3921, 0.8227], ["O", 0.7809, 0.4251, 0.5743], ["Al", 0.1373, 0.6593, 0.9467], ["O", 0.9424, 0.2207, 0.5773], ["Zn", 0.4924, 0.9006, 0.5137], ["O", 0.9867, 0.9352, 0.4447], ["O", 0.3446, 0.921, 0.6153], ["O", 0.4686, 0.4298, 0.8389], ["O", 0.3152, 0.3183, 0.6941], ["Zn", 0.6938, 0.1131, 0.6495], ["Zn", 0.8614, 0.0939, 0.9368], ["Al", 0.1594, 0.5216, 0.8163], ["Al", 0.0482, 0.494, 0.4963], ["Al", 0.0467, 0.7007, 0.6067], ["Zn", 0.5565, 0.3368, 0.5356], ["O", 0.2311, 0.744, 0.9205], ["O", 0.2714, 0.2596, 0.4541], ["O", 0.4182, 0.1804, 0.8753], ["O", 0.113, 0.7152, 0.9877], ["Zn", 0.6212, 0.087, 0.5586], ["O", 0.2225, 0.9403, 0.701], ["O", 0.3315, 0.5142, 0.6339], ["Zn", 0.2695, 0.0787, 0.7394], ["O", 0.0151, 0.6671, 0.9234], ["O", 0.763, 0.6486, 0.5574], ["Zn", 0.6991, 0.9324, 0.6042], ["Zn", 0.4295, 0.7965, 0.7241], ["Zn", 0.7437, 0.2846, 0.7785], ["O", 0.2671, 0.9784, 0.9157], ["Zn", 0.7477, 0.4962, 0.845], ["Zn", 0.3598, 0.3167, 0.8505], ["Al", 0.1832, 0.868, 0.8988], ["Zn", 0.8087, 0.2765, 0.5597], ["Zn", 0.1986, 0.3259, 0.7857], ["Zn", 0.6479, 0.4936, 0.755], ["O", 0.1624, 0.601, 0.4312], ["Zn", 0.3909, 0.4495, 0.6774], ["Zn", 0.8787, 0.3874, 0.9013], ["O", 0.3538, 0.8983, 0.9824], ["Zn", 0.3508, 0.2675, 0.5765], ["O", 0.9268, 0.2126, 0.7085], ["O", 0.9584, 0.9933, 0.5617], ["Zn", 0.4379, 0.0402, 0.603], ["O", 0.1137, 0.3861, 0.6639], ["O", 0.0093, 0.4301, 0.4552], ["O", 0.8826, 0.7538, 0.7423], ["Zn", 0.174, 0.1588, 0.6093], ["O", 0.1643, 0.0516, 0.5718], ["O", 0.7192, 0.2746, 0.6448], ["O", 0.1178, 0.8067, 0.5203], ["O", 0.4993, 0.3085, 0.5855], ["Zn", 0.5581, 0.304, 0.7114], ["O", 0.8337, 0.0306, 0.4957], ["Zn", 0.2856, 0.0361, 0.5377], ["O", 0.0173, 0.2053, 0.7846], ["O", 0.8684, 0.7801, 0.8829], ["O", 0.4252, 0.8293, 0.9084], ["O", 0.8599, 0.0694, 0.884], ["Zn", 0.5347, 0.7457, 0.573], ["O", 0.4306, 0.715, 0.8381], ["O", 0.5446, 0.4251, 0.6727], ["O", 0.6902, 0.0714, 0.6998], ["O", 0.5138, 0.2669, 0.4912], ["O", 0.1849, 0.3201, 0.5876], ["Al", 0.1953, 0.3883, 0.7028], ["Al", 0.9417, 0.8848, 0.74], ["Zn", 0.9161, 0.0863, 0.7971], ["Zn", 0.0957, 0.9083, 0.5649], ["Zn", 0.0506, 0.1027, 0.5349], ["Al", 0.2591, 0.775, 0.505], ["O", 0.9239, 0.7517, 0.6262], ["Zn", 0.2434, 0.5987, 0.7528], ["O", 0.2136, 0.5381, 0.9497], ["Zn", 0.8502, 0.9005, 0.4644], ["O", 0.1372, 0.1316, 0.7216], ["O", 0.7061, 0.3417, 0.8757], ["Zn", 0.4493, 0.1327, 0.5023], ["O", 0.0718, 0.849, 0.7574], ["O", 0.7395, 0.791, 0.6723], ["Zn", 0.1201, 0.3119, 0.8766], ["O", 0.4097, 0.5812, 0.9052], ["Zn", 0.4311, 0.4561, 0.7863], ["Zn", 0.4878, 0.537, 0.957], ["O", 0.5599, 0.7607, 0.5228], ["Zn", 0.2226, 0.3105, 0.5061]]}, "definitions": "The barrier for holes is the channel's valence edge less the insulator's, and that for electrons is the insulator's conduction edge less the channel's. By our own rule, the glass's valence edge passes over one filled level for every 20 anions, which in oxides usually puts it 0.2 to 0.7 eV under the highest, and with nitrogen can put it further. Its conduction edge passes over up to as many empty levels that are spread over fewer than ten atoms.", "run_times": ["r²SCAN and HSE06 on the channel's crystal in our DFT code (8 atoms): 64 s on 16 vCPUs (AMD EPYC).", "melt, quench and vibrations of the glass with PET-MAD, 6 runs (147 atoms): 2,968 to 3,508 s each on 4 vCPUs (AMD EPYC, Intel Xeon).", "r²SCAN relaxation of the glass in our DFT code, 6 runs (147 atoms): 330 to 1,006 s each on 16 vCPUs (Intel Xeon).", "levels of the glass in our DFT code, once with HSE06 and twice with dielectric-dependent PBE0, 6 runs (147 atoms): 983 to 1,627 s each on 16 vCPUs (Intel Xeon).", "melt and quench of the insulator on the channel with PET-MAD, 10 runs (310 atoms): 1,059 to 1,862 s each on 16 vCPUs (AMD EPYC, Intel Xeon).", "r²SCAN relaxation of the stack in our DFT code, 10 runs (310 atoms): 411 to 1,276 s each on 16 vCPUs (AMD EPYC, Intel Xeon)."]}